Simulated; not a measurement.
{"formula": "AgGaS2", "space_group": "I-42d", "property": "point defect", "of": {"defect": "Co on Ga's site"}, "method": {"name": "DD-RSH-CAM supercell at one k-point, with the atoms held where r²SCAN left them after a search in PBEsol, and corrected for its size", "program": "VASP 6.6.1, with our DFT code for the band gap and the permittivities, and pydefect 0.10.1 for the correction", "known_error": "Only four levels of V to Ni in semiconductors were checked, which were 0.5 eV from measured ones on average and up to 1.2."}, "notes": ["Charges from +2 to −2 were calculated, in a supercell of 48 atoms whose images lie 10.5 Å apart. There, at one mean-value k-point, away from Γ, VASP relaxed 22 defect structures with PBEsol, and then, with r²SCAN, the best at each charge that the defect held. A relaxation stops, often at its first step in the second functional, once it is predicted to gain under 4 meV more in the first or 8 meV in the second, and that gain is counted. One that runs out of steps may have up to 50 meV left. The size correction (after Kumagai and Oba) uses a static permittivity of 9.0 to 9.1 by axis.", "Where Co has a partly filled d or f shell, its levels are less sure, since its structures and spins are r²SCAN's, and a hybrid too can misplace such a shell.", "An electron that might trap itself beside it wasn't sought. Only the nearest neighbours are listed, so longer bonds may be left out.", "The remaining notes are on the crystal's structure and ground state.", "r²SCAN puts Cu's and Ag's filled d levels too high, so such a compound's gap is typically 0.6 to 1.1 eV too narrow, and can close."], "caution": "Some of these results are doubtful; see the notes after them.", "values": {"host_band_gap_eV": 2.79, "stable_charges": [0, -1], "transition_levels": [{"charges": "0/-1", "above_valence_band_eV": 0.15, "below_conduction_band_eV": 2.64}]}, "structure": {"cell": {"a": 5.756, "c": 10.391}, "sites": [["Ag", "4a", 0, 0, 0], ["Ga", "4b", 0, 0, 0.5], ["S", "8d", 0.2893, 0.25, 0.125]], "relaxed_in": "r²SCAN", "starting_structure": "a measured one from the Crystallography Open Database"}, "ground_state": {"method": "r²SCAN", "program": "our DFT code", "energy_above_hull_meV_per_atom": 0, "magnetic_order": "none"}, "notes_on_the_results": {"notes": ["VASP then ran DD-RSH-CAM on five of the defect's structures and on the perfect cell, with the atoms held. Those are the states that were stable in r²SCAN or might become so, and the hybrid hasn't tested any other charge. The valence-band top is the perfect cell's highest level, moved by r²SCAN's step from its k-point to the true top, and the gap of 2.8 eV is DD-RSH-CAM's by our DFT code. DD-RSH-CAM's share of exact exchange falls from 100% at short range to 16% at long range, which is the inverse of the crystal's electronic permittivity, and is half way between at 0.4 Å.", "As the Fermi level rises through the gap, the defect's charge goes from 0 to −1. (0/−1) lies 0.15 eV above the valence-band top and 2.64 eV below the conduction-band bottom. No positive state was found to be stable in the gap.", "Counting from the valence-band top, the study from r²SCAN's energies, in HSE06's gap of 2.2 eV, has (0/−1) at 0.89 eV. That puts (0/−1) 1.36 eV below HSE06's conduction-band bottom.", "At a charge of 0, with four unpaired electrons and 83% of the atoms' spin on one Co, it has 4 S at 2.23 Å, where Ga had 4 S at 2.29 Å. At a charge of −1, with three unpaired electrons and 96% of the atoms' spin on one Co, it has 4 S at 2.26 Å, where Ga had 4 S at 2.29 Å.", "In DD-RSH-CAM some of the charge is in a band at a charge of +1, so that state is left out.", "At a charge of −1, DD-RSH-CAM leaves a force of 0.9 eV/Å, net of any in the perfect cell, on an atom, so that state might gain up to some tenths of an eV by relaxing."]}, "run_times": {"this_property": ["Our DFT code, r²SCAN DFPT permittivity and Born charges with their ground state (8 atoms, 5×5×5 k-mesh, further k-points of its own for the field's response): 19 s on 16 vCPUs (AMD EPYC).", "Our DFT code, RPA@r²SCAN dielectric matrix at one q-point with its ground state (8 atoms, 4 k-points, 718 empty bands, 150 eV screening cutoff): 12 s on 16 vCPUs (AMD EPYC).", "Our DFT code, DD-RSH-CAM single point (8 atoms, 75 k-points): 46 s on 16 vCPUs (Intel Xeon).", "Our DFT code, DD-RSH-CAM's screened stand-in single point with band energies (8 atoms, 75 k-points, bands at 1 k-point): 40 s on 16 vCPUs (AMD EPYC).", "Our DFT code, r²SCAN single point (8 atoms, 75 k-points): 6 s on 4 vCPUs (AMD EPYC).", "Our DFT code, HSE06 single point with band energies (8 atoms, 75 k-points, bands at 1 k-point): 32 s on 16 vCPUs (AMD EPYC).", "Our DFT code, r²SCAN single point with band energies (8 atoms, 5×5×5 k-mesh, bands at 4 k-points): 8 s on 4 vCPUs (AMD EPYC).", "Our DFT code, r²SCAN DFPT Γ-point phonons, permittivity and Born charges with their ground state (8 atoms, 5×5×5 k-mesh, further k-points of its own for the field's response): 34 s on 16 vCPUs (AMD EPYC).", "pydefect, finite-size charge corrections, 30 runs: 2 to 3 s each on 4 vCPUs, summing to 67 s.", "Its runs, timed or not, include those on the perfect crystal, and the semilocal search for the defect's structures."]}}